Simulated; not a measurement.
{"formula": "SrFe(PO4)F2", "space_group": "P2_1/c", "property": "surface energy and band edges", "of": {"face": "(0 1 0)", "termination": "O, with Sr at 0.17 Å beneath it as cut"}, "method": {"name": "r²SCAN+U (U = 2.5 eV on Fe) on a slab, with HSE06 for the band edges that are marked so", "program": "dft", "known_error": "Magnets with a gap are untested, and on ten faces of other crystals ionisation energies were on average 0.8 eV too low in r²SCAN and 0.4 eV off in HSE06, and up to 1.7 and 1.1 too low. No slab in those tests had a U."}, "notes": ["The slab was started in the crystal's magnetic order, and no other was tried at the face.", "The band edges are the crystal's own, and leave out the face's states in the gap.", "The moments are sizes, for each element's outermost atoms, however deep those lie. Each is within a sphere whose radius is about 0.4 of its atom's shortest bond, so a change in that bond at the face changes the value by that alone.", "The cut breaks 22.4 Sr–O (2.61 to 2.91 Å) and 5.6 Sr–F (2.55 Å) bonds per nm², for the two new faces together.", "With a U, the d or f electrons at a face may have several states, and no other was sought.", "The slab is bare and stoichiometric. A learned potential (PET-OMat) chose its cut and starting positions, from which r²SCAN+U relaxed it, with its middle held. A reconstruction may have been missed.", "The remaining notes are on the crystal's structure and ground state.", "In our tests on oxides, the gap in r²SCAN with a U missed measured ones by 0.5 eV on average, and was about as often too wide as too narrow.", "r²SCAN+U can choose the wrong magnetic order, or give one to a crystal that really has none."], "structure": {"cell": {"a": 5.212, "b": 12.235, "c": 7.761, "beta": 117.8}, "sites": [["Sr", "4e", 0.1458, 0.2056, 0.6877], ["Fe", "2a", 0, 0, 0], ["Fe", "2d", 0.5, 0, 0.5], ["P", "4e", 0.3691, 0.6153, 0.3044], ["O", "4e", 0.2213, 0.6026, 0.4345], ["O", "4e", 0.2638, 0.7195, 0.1869], ["O", "4e", 0.2964, 0.1224, 0.0566], ["O", "4e", 0.3146, 0.5144, 0.1715], ["F", "4e", 0.1621, 0.5585, 0.7714], ["F", "4e", 0.3304, 0.1454, 0.4473]], "relaxed_in": "r²SCAN+U (U = 2.5 eV on Fe)", "starting_structure": "a measured one from the Crystallography Open Database", "slab": {"atoms": 144, "thickness_A": 24.5, "surface_cell": {"a": 7.05, "b": 10.42, "gamma": 76.9}}}, "values": {"surface_energy_J_per_m2": 0.77, "ionisation_energy_eV": 6.2, "electron_affinity_eV": 3.7, "ionisation_energy_hse06_eV": 7.03, "electron_affinity_hse06_eV": 3.42, "gap_at_face_eV": 2.21, "filled_surface_states_above_valence_top_eV": 0.28, "tensile_surface_stress_averaged_over_directions_N_per_m": -0.2, "outer_atoms_move_out_from_slab_middle_A": {"O": 0.03}, "moment_within_spheres_of_topmost_atoms_μB": {"Fe": 4.01}, "their_moment_within_spheres_in_the_crystal_μB": {"Fe": 4.04}}, "ground_state": {"method": "r²SCAN+U", "program": "dft", "energy_above_hull_meV_per_atom": 0, "magnetic_order": "antiferromagnetic"}, "run_times": {"this_property": ["The learned potential PET-OMat, first guess at the structure, which DFT may not use (72 atoms): 18 s on 4 vCPUs (AMD EPYC).", "The learned potential PET-OMat, screening and relaxations of candidate slabs, 7 runs: from 11 s (at most 96 atoms) to 15 min (at most 200 atoms, 4 faces) on 16 vCPUs, summing to 43 min.", "r²SCAN+U relaxation in a fixed cell, 6 runs (spin-polarised, cell with vacuum): from 2.0 min (72 atoms, 6 k-points, 8 steps) to 23 min (216 atoms, 8 k-points, 10 steps) on 16 vCPUs (AMD EPYC), summing to 56 min.", "r²SCAN+U single point, 14 runs (spin-polarised): from 29 s (72 atoms, 12 k-points) to 13 min (216 atoms, 12 k-points, cell with vacuum) on 16 vCPUs, summing to 50 min.", "r²SCAN+U single point with band energies, 4 runs (spin-polarised): from 29 s (72 atoms, 12 k-points, bands at 1 k-point) to 26 min (216 atoms, 12 k-points, bands at 14 k-points, cell with vacuum) on 16 vCPUs (AMD EPYC), summing to 46 min.", "HSE06 single point with band energies (72 atoms, 6 k-points, bands at 1 k-point, spin-polarised): 2.2 min on 32 vCPUs (AMD EPYC).", "HSE06 single point, 2 runs (spin-polarised, cell with vacuum): 4.0 min (72 atoms, 4 k-points) and 9.6 min (144 atoms, 2 k-points) on 16 vCPUs (AMD EPYC).", "HSE06 single point (144 atoms, 6 k-points, spin-polarised, cell with vacuum): 19 min on 32 vCPUs (Intel Xeon).", "Together these used 67 vCPU-hours.", "These runs were for 4 cuts of its faces together."]}}